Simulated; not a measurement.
{"material": "amorphous Hf₀.₉P₀.₁O₂.₀₅ on monolayer MoS₂", "family": "amorphous insulators on monolayer channels", "design": {"channel": "MoS2", "host": "Hf", "guest": "P", "share": 0.1, "nitrogen": 0}, "what": "one periodic stack of amorphous Hf₀.₉P₀.₁O₂.₀₅ and monolayer MoS₂, with two interfaces", "formula": "Hf33Mo12H8O80P4S24", "method": "A stack is periodic, with one perfect trigonal prismatic sheet of 12 formula units between the two faces of a film of the insulator. The film was melted and quenched alone by the learned potential PET-MAD, with every mass set to 25 u, and four hydrogens on each face, which extra anions balance (two H₂O in an oxide). Restraints kept it within 21 Å, the anions apart, and each hydrogen on an anion near its face. That potential, with D3's dispersion, laid the sheet on the film and set the stack's height. Then r²SCAN+rVV10 relaxed its atoms for up to about eight steps at Γ, and r²SCAN at one other k-point lined up the sheet and the film's middle by the potentials at their atoms. The insulator's edges are medians over 6 cells of the glass alone, which PET-MAD quenched and r²SCAN relaxed. They are from PBE0 with 1/ε∞ of exact exchange, in one snapshot of PET-MAD's zero-point and 300 K vibrations. The sheet is cut from the 2H crystal, as r²SCAN+rVV10 relaxes that. Its edges are the free sheet's in HSE06, each moved as spin–orbit coupling moves r²SCAN's. The code is our DFT code, but for the crystal, the spin–orbit shifts and the glass's ε∞, which are VASP's.", "check_against_measurements": {"summary": "This method failed its check, against 20 barriers for holes by photoemission on MoS₂ and WS₂ of one or more layers. A change of insulator was 1.31 eV off (root mean square), where 0.5 was allowed and predicting no change gives 1.28. The values were 1.0 eV off, and the worst, one each of TiO₂ and ZnO, 2.5 eV. Three changes of channel on silica were 0.95 eV off, against 0.57. Six conduction edges by internal photoemission were from 0.4 eV too low to 1.4 eV too high. These figures are from before hydrogen was tethered to the anions in the melt. The channel's gap, which the barrier for electrons subtracts, is unchecked, as are the density, the permittivity and the bonds.", "properties": {}}, "caveats": ["The barriers rest on the dipoles of the film's faces, which the potential and the assumed amount of hydrogen set, and the standard errors leave that out. The potential feels no long-range field, and nothing keeps a film unpolarised. So a stack's barriers are for the film's middle, between faces whose own can differ by 2 eV. An insulator that is grown on a sheet may meet it quite differently, and its screening of the sheet's gap isn't included.", "A stack has a gap if r²SCAN gives it over 0.3 eV at its one k-point. The others are averaged in, and the mean is unsound if they are the majority.", "By our own rule, a cell is partly crystallised if its cations' strongest Bragg peak is over half a perfect crystal's. Glassy ones have 0.15 to 0.4 of it, and some lie between.", "The hybrid's gaps of these glasses can miss those of real films by about 2 eV either way. Silica's is 9.9 eV against a measured 8.9 (Afanas'ev and Stesmans, 2000).", "The quick quench leaves defects in some films, such as molecules of water, or silicon with under four anions."], "against_photoemission": "This very pair wasn't compared. In the check's HfO₂ on multilayer MoS₂, the barrier for holes is 0.19 eV above the median of 2 series of measurements (whose values span 0.2 eV). This design may miss by another amount.", "this_stack": {"electron_barrier_ev": 2.713, "hole_barrier_ev": 1.597, "r2scan_gap_at_one_k_point_ev": 2.131}, "mean_of_all_stacks": {"electron_barrier_ev": 2.424, "hole_barrier_ev": 1.885, "percent_with_a_gap": 100.0}, "partly_crystallised": false, "strongest_bragg_peak_of_the_cations": 0.254, "closest_pair_across_without_hydrogen": {"atoms": "S–O", "angstrom": 3.09}, "hydrogens_on_no_anion": 0, "oxygens_with_two_or_more_hydrogens": 0, "quench_ps": 14.1, "structure_from_learned_potential": {"lattice_angstrom": [[11.0, 0.0, 0.0], [-5.5, 9.526, 0.0], [0.0, 0.0, 25.068]], "sites_fractional": [["Mo", 0.1727, 0.6706, 0.0563], ["S", 0.8399, 0.3369, 0.9944], ["S", 0.8399, 0.3388, 0.1186], ["Mo", 0.3401, 0.0049, 0.0561], ["S", 0.0065, 0.6709, 0.9942], ["S", 0.0065, 0.6713, 0.1181], ["Mo", 0.1731, 0.171, 0.0563], ["S", 0.8404, 0.8393, 0.9941], ["S", 0.84, 0.8375, 0.1183], ["Mo", 0.3397, 0.5041, 0.0562], ["S", 0.0064, 0.1712, 0.9948], ["S", 0.0073, 0.1714, 0.1188], ["Mo", 0.5076, 0.8385, 0.0566], ["S", 0.1716, 0.5031, 0.9946], ["S", 0.1736, 0.505, 0.1185], ["Mo", 0.5062, 0.3367, 0.0555], ["S", 0.1736, 0.0052, 0.9942], ["S", 0.1734, 0.0046, 0.1181], ["Mo", 0.6741, 0.6726, 0.0556], ["S", 0.339, 0.3374, 0.9939], ["S", 0.3404, 0.3379, 0.1181], ["Mo", 0.8408, 0.0049, 0.057], ["S", 0.5066, 0.6711, 0.9942], ["S", 0.5071, 0.6711, 0.1182], ["Mo", 0.6738, 0.1719, 0.0569], ["S", 0.3402, 0.838, 0.9946], ["S", 0.3398, 0.8384, 0.1183], ["Mo", 0.8409, 0.5041, 0.0558], ["S", 0.5074, 0.1699, 0.9938], ["S", 0.506, 0.1713, 0.1182], ["Mo", 0.0065, 0.8379, 0.0561], ["S", 0.6739, 0.5048, 0.9938], ["S", 0.6742, 0.5058, 0.1162], ["Mo", 0.0059, 0.3373, 0.0568], ["S", 0.6764, 0.0075, 0.9957], ["S", 0.6738, 0.0053, 0.1191], ["Hf", 0.1473, 0.0174, 0.6804], ["O", 0.0089, 0.6138, 0.6646], ["O", 0.5182, 0.6223, 0.3858], ["Hf", 0.7302, 0.0035, 0.5858], ["Hf", 0.9865, 0.699, 0.7323], ["O", 0.9075, 0.4988, 0.4589], ["O", 0.3406, 0.0208, 0.5111], ["O", 0.8899, 0.7381, 0.5928], ["O", 0.8171, 0.2348, 0.44], ["O", 0.4825, 0.42, 0.7291], ["O", 0.6911, 0.0978, 0.3381], ["Hf", 0.336, 0.878, 0.744], ["O", 0.0292, 0.9601, 0.5168], ["O", 0.6145, 0.3612, 0.7963], ["O", 0.9546, 0.8451, 0.6907], ["Hf", 0.3398, 0.0341, 0.4277], ["O", 0.9278, 0.5029, 0.5741], ["O", 0.0684, 0.3129, 0.7561], ["O", 0.2544, 0.455, 0.6717], ["O", 0.6582, 0.5012, 0.4152], ["O", 0.7743, 0.5757, 0.6984], ["Hf", 0.8512, 0.343, 0.5204], ["O", 0.92, 0.0444, 0.4508], ["O", 0.1612, 0.8941, 0.7417], ["P", 0.7145, 0.4796, 0.2833], ["Hf", 0.3506, 0.8468, 0.5287], ["O", 0.6896, 0.5994, 0.3016], ["O", 0.1011, 0.1617, 0.6536], ["O", 0.7774, 0.9194, 0.6467], ["O", 0.3612, 0.5498, 0.7842], ["O", 0.8899, 0.1977, 0.5704], ["Hf", 0.6551, 0.9208, 0.7163], ["O", 0.6223, 0.4104, 0.2324], ["Hf", 0.2668, 0.4611, 0.511], ["O", 0.1438, 0.668, 0.7672], ["Hf", 0.5651, 0.3833, 0.546], ["O", 0.8361, 0.1093, 0.736], ["Hf", 0.5707, 0.0153, 0.8305], ["Hf", 0.7441, 0.717, 0.6462], ["O", 0.3718, 0.0504, 0.6851], ["Hf", 0.4707, 0.2271, 0.7403], ["Hf", 0.0263, 0.6014, 0.3253], ["Hf", 0.2262, 0.105, 0.5397], ["O", 0.208, 0.7601, 0.2911], ["Hf", 0.0486, 0.4446, 0.4172], ["O", 0.7905, 0.8921, 0.358], ["O", 0.2146, 0.5049, 0.5822], ["O", 0.7796, 0.899, 0.5293], ["O", 0.9806, 0.4885, 0.8697], ["O", 0.6659, 0.7326, 0.7239], ["Hf", 0.0173, 0.7285, 0.445], ["O", 0.5551, 0.8795, 0.8929], ["O", 0.4646, 0.9162, 0.2714], ["Hf", 0.7966, 0.4449, 0.6425], ["O", 0.2683, 0.5021, 0.4289], ["O", 0.1387, 0.9172, 0.4199], ["O", 0.6937, 0.2806, 0.586], ["Hf", 0.6542, 0.57, 0.7697], ["O", 0.8979, 0.4126, 0.3614], ["O", 0.1272, 0.7462, 0.5159], ["O", 0.8548, 0.6011, 0.7963], ["O", 0.3612, 0.9663, 0.3513], ["O", 0.6395, 0.0396, 0.6528], ["O", 0.6647, 0.3321, 0.4923], ["O", 0.2652, 0.1854, 0.7386], ["Hf", 0.3346, 0.5203, 0.3324], ["O", 0.4559, 0.4525, 0.5014], ["O", 0.1912, 0.2697, 0.5521], ["O", 0.1376, 0.4832, 0.3349], ["O", 0.3838, 0.5444, 0.258], ["O", 0.3862, 0.6833, 0.5083], ["O", 0.6329, 0.8849, 0.7992], ["O", 0.6074, 0.6186, 0.8389], ["O", 0.4258, 0.7864, 0.7007], ["P", 0.9285, 0.2661, 0.7285], ["O", 0.304, 0.6164, 0.8829], ["Hf", 0.7373, 0.6983, 0.3743], ["O", 0.5045, 0.2268, 0.4049], ["O", 0.2974, 0.1949, 0.4631], ["O", 0.8626, 0.3494, 0.7541], ["P", 0.8931, 0.9239, 0.488], ["O", 0.5436, 0.9877, 0.5603], ["Hf", 0.4374, 0.7319, 0.4292], ["O", 0.6645, 0.3629, 0.3237], ["Hf", 0.4806, 0.6955, 0.8386], ["O", 0.5533, 0.033, 0.7505], ["O", 0.3729, 0.8251, 0.817], ["O", 0.8719, 0.5432, 0.2685], ["Hf", 0.7693, 0.0367, 0.3983], ["O", 0.4014, 0.073, 0.8062], ["O", 0.3359, 0.3509, 0.3553], ["Hf", 0.4415, 0.3713, 0.4199], ["O", 0.5459, 0.687, 0.6174], ["O", 0.3751, 0.8713, 0.4466], ["Hf", 0.2783, 0.3831, 0.7396], ["O", 0.4176, 0.2178, 0.5841], ["Hf", 0.3611, 0.6502, 0.6367], ["O", 0.6663, 0.5057, 0.6063], ["O", 0.0585, 0.3924, 0.4949], ["O", 0.1608, 0.8173, 0.8804], ["O", 0.1703, 0.9565, 0.6057], ["O", 0.1235, 0.6505, 0.4028], ["O", 0.9424, 0.3144, 0.6696], ["Hf", 0.0587, 0.7263, 0.5925], ["O", 0.6181, 0.2796, 0.681], ["Hf", 0.7217, 0.3567, 0.4071], ["O", 0.8494, 0.7838, 0.4561], ["P", 0.3524, 0.8507, 0.3167], ["O", 0.9184, 0.6797, 0.3683], ["Hf", 0.5244, 0.1192, 0.6248], ["O", 0.2818, 0.7711, 0.6047], ["Hf", 0.086, 0.3046, 0.6139], ["Hf", 0.1784, 0.6666, 0.8465], ["O", 0.388, 0.7488, 0.3485], ["O", 0.6239, 0.8914, 0.4396], ["Hf", 0.7987, 0.3911, 0.8206], ["O", 0.7137, 0.2055, 0.8546], ["H", 0.45, 0.5324, 0.2371], ["H", 0.7118, 0.1846, 0.3209], ["H", 0.6603, 0.4605, 0.199], ["H", 0.5554, 0.9833, 0.288], ["H", 0.3209, 0.0536, 0.8277], ["H", 0.0852, 0.811, 0.9016], ["H", 0.9839, 0.4333, 0.8992], ["H", 0.4951, 0.8627, 0.9233]]}, "structure_after_r2scan": {"lattice_angstrom": [[11.0, 0.0, 0.0], [-5.5, 9.526, 0.0], [0.0, 0.0, 25.068]], "sites_fractional": [["Mo", 0.1568, 0.7139, 0.061], ["S", 0.823, 0.3801, 0.9986], ["S", 0.8234, 0.3808, 0.1235], ["Mo", 0.3232, 0.0467, 0.0607], ["S", 0.9899, 0.7137, 0.9987], ["S", 0.99, 0.714, 0.1232], ["Mo", 0.1567, 0.2138, 0.0609], ["S", 0.8227, 0.8811, 0.9985], ["S", 0.8237, 0.8812, 0.1235], ["Mo", 0.3227, 0.5465, 0.0614], ["S", 0.9898, 0.2141, 0.9987], ["S", 0.9904, 0.2141, 0.1234], ["Mo", 0.4901, 0.8805, 0.0616], ["S", 0.1563, 0.5469, 0.9989], ["S", 0.1564, 0.5473, 0.1237], ["Mo", 0.4891, 0.3798, 0.0607], ["S", 0.1564, 0.0469, 0.9984], ["S", 0.1565, 0.0468, 0.1231], ["Mo", 0.6569, 0.715, 0.0611], ["S", 0.3229, 0.3807, 0.9985], ["S", 0.323, 0.3797, 0.1234], ["Mo", 0.8233, 0.0475, 0.0612], ["S", 0.4891, 0.7123, 0.9997], ["S", 0.4897, 0.7136, 0.1239], ["Mo", 0.6563, 0.2141, 0.0613], ["S", 0.3243, 0.8801, 0.9987], ["S", 0.323, 0.8805, 0.1235], ["Mo", 0.8238, 0.5472, 0.0608], ["S", 0.4899, 0.2135, 0.9984], ["S", 0.4886, 0.2129, 0.1231], ["Mo", 0.9895, 0.8805, 0.0608], ["S", 0.6567, 0.5476, 0.9986], ["S", 0.6567, 0.5479, 0.1222], ["Mo", 0.9898, 0.3807, 0.0612], ["S", 0.6569, 0.0482, 0.9994], ["S", 0.6568, 0.0478, 0.1238], ["Hf", 0.1527, 0.0058, 0.6791], ["O", 0.0164, 0.6023, 0.6638], ["O", 0.5233, 0.6104, 0.3846], ["Hf", 0.7334, 0.9905, 0.5843], ["Hf", 0.9933, 0.6876, 0.7314], ["O", 0.9114, 0.4864, 0.4573], ["O", 0.3433, 0.0075, 0.509], ["O", 0.896, 0.7248, 0.5923], ["O", 0.8279, 0.2251, 0.4386], ["O", 0.4882, 0.4102, 0.7276], ["O", 0.696, 0.0913, 0.339], ["Hf", 0.3413, 0.8667, 0.743], ["O", 0.0326, 0.9445, 0.5159], ["O", 0.6216, 0.3506, 0.7936], ["O", 0.9601, 0.833, 0.6897], ["Hf", 0.3415, 0.0192, 0.4256], ["O", 0.9338, 0.4909, 0.5729], ["O", 0.0739, 0.2993, 0.7541], ["O", 0.261, 0.4429, 0.6705], ["O", 0.6629, 0.4863, 0.4132], ["O", 0.7808, 0.5635, 0.6973], ["Hf", 0.8571, 0.3312, 0.5192], ["O", 0.9235, 0.0292, 0.4501], ["O", 0.1669, 0.8828, 0.7404], ["P", 0.7187, 0.4665, 0.2818], ["Hf", 0.3555, 0.8349, 0.5268], ["O", 0.6932, 0.5857, 0.3004], ["O", 0.1057, 0.1487, 0.6512], ["O", 0.7822, 0.9076, 0.6451], ["O", 0.3649, 0.5399, 0.7833], ["O", 0.8938, 0.1845, 0.5691], ["Hf", 0.6596, 0.9087, 0.7145], ["O", 0.628, 0.4002, 0.2301], ["Hf", 0.2722, 0.4503, 0.5096], ["O", 0.1506, 0.6576, 0.7664], ["Hf", 0.5719, 0.3713, 0.5443], ["O", 0.8388, 0.0984, 0.7348], ["Hf", 0.5774, 0.0047, 0.829], ["Hf", 0.7504, 0.7058, 0.6449], ["O", 0.3772, 0.0386, 0.6838], ["Hf", 0.4765, 0.2171, 0.7387], ["Hf", 0.0301, 0.5882, 0.3242], ["Hf", 0.2302, 0.0923, 0.5383], ["O", 0.2123, 0.7452, 0.2885], ["Hf", 0.0521, 0.4304, 0.4157], ["O", 0.7949, 0.8786, 0.3569], ["O", 0.2214, 0.4933, 0.5809], ["O", 0.7825, 0.8839, 0.5285], ["O", 0.9899, 0.4744, 0.8671], ["O", 0.6718, 0.7207, 0.7226], ["Hf", 0.0211, 0.7137, 0.4439], ["O", 0.5645, 0.8723, 0.8922], ["O", 0.4693, 0.9031, 0.2697], ["Hf", 0.8018, 0.4336, 0.641], ["O", 0.274, 0.4908, 0.4274], ["O", 0.1406, 0.9036, 0.4189], ["O", 0.6982, 0.2696, 0.5846], ["Hf", 0.6612, 0.559, 0.768], ["O", 0.9023, 0.4011, 0.3598], ["O", 0.1312, 0.733, 0.5146], ["O", 0.8613, 0.5914, 0.7957], ["O", 0.3625, 0.9512, 0.3491], ["O", 0.6417, 0.0254, 0.6511], ["O", 0.6702, 0.3185, 0.4904], ["O", 0.2708, 0.1748, 0.7368], ["Hf", 0.3391, 0.5071, 0.3319], ["O", 0.4613, 0.4388, 0.4999], ["O", 0.1953, 0.2575, 0.5497], ["O", 0.1416, 0.469, 0.3341], ["O", 0.3906, 0.5291, 0.2573], ["O", 0.3933, 0.6725, 0.5066], ["O", 0.6386, 0.8738, 0.7977], ["O", 0.6136, 0.607, 0.8375], ["O", 0.4308, 0.7739, 0.7], ["P", 0.9337, 0.2547, 0.727], ["O", 0.315, 0.6085, 0.8831], ["Hf", 0.7416, 0.6844, 0.3732], ["O", 0.5076, 0.2124, 0.4035], ["O", 0.2996, 0.1813, 0.4613], ["O", 0.8704, 0.3403, 0.7529], ["P", 0.8961, 0.9083, 0.4872], ["O", 0.5484, 0.9774, 0.5582], ["Hf", 0.4421, 0.7205, 0.4276], ["O", 0.6672, 0.3478, 0.3213], ["Hf", 0.4892, 0.6857, 0.8371], ["O", 0.5582, 0.0212, 0.7493], ["O", 0.3791, 0.8163, 0.8167], ["O", 0.8758, 0.5302, 0.2672], ["Hf", 0.7766, 0.0244, 0.3971], ["O", 0.407, 0.0635, 0.8044], ["O", 0.3401, 0.3379, 0.3541], ["Hf", 0.4455, 0.3571, 0.4187], ["O", 0.5501, 0.6767, 0.6166], ["O", 0.3766, 0.8568, 0.4445], ["Hf", 0.2846, 0.3729, 0.7384], ["O", 0.4229, 0.2059, 0.5818], ["Hf", 0.3655, 0.6384, 0.6358], ["O", 0.6711, 0.4942, 0.6047], ["O", 0.0649, 0.3839, 0.4941], ["O", 0.1604, 0.7964, 0.8819], ["O", 0.1763, 0.9448, 0.6046], ["O", 0.1274, 0.6381, 0.4012], ["O", 0.9477, 0.3024, 0.668], ["Hf", 0.0653, 0.7136, 0.5916], ["O", 0.6233, 0.2681, 0.6793], ["Hf", 0.7244, 0.3403, 0.4052], ["O", 0.8508, 0.7678, 0.4554], ["P", 0.3557, 0.8362, 0.3147], ["O", 0.9225, 0.6673, 0.3666], ["Hf", 0.529, 0.1076, 0.6232], ["O", 0.2883, 0.7602, 0.6029], ["Hf", 0.0915, 0.2922, 0.612], ["Hf", 0.1874, 0.6537, 0.8456], ["O", 0.3919, 0.7353, 0.3467], ["O", 0.6274, 0.8838, 0.438], ["Hf", 0.805, 0.3813, 0.8193], ["O", 0.719, 0.1965, 0.8526], ["H", 0.453, 0.5048, 0.2397], ["H", 0.7226, 0.1755, 0.3188], ["H", 0.6562, 0.4662, 0.2004], ["H", 0.5584, 0.9727, 0.2866], ["H", 0.3266, 0.046, 0.8257], ["H", 0.0749, 0.7862, 0.8964], ["H", 0.9929, 0.418, 0.8961], ["H", 0.4996, 0.8491, 0.9215]]}, "definitions": "The barrier for holes is the channel's valence edge less the insulator's, and that for electrons is the insulator's conduction edge less the channel's. By our own rule, the glass's valence edge passes over one filled level for every 20 anions, which in oxides usually puts it 0.2 to 0.7 eV under the highest, and with nitrogen can put it further. Its conduction edge passes over up to as many empty levels that are spread over fewer than ten atoms.", "run_times": ["r²SCAN and HSE06 on the channel in our DFT code, 2 runs (3 to 12 atoms): 8 to 30 s each on 16 vCPUs (AMD EPYC, Intel Xeon).", "melt, quench and vibrations of the glass with PET-MAD, 6 runs (110 atoms): 2,249 to 2,726 s each on 4 vCPUs (AMD EPYC).", "r²SCAN relaxation of the glass in our DFT code, 6 runs (110 atoms): 255 to 842 s each on 16 vCPUs (AMD EPYC).", "levels of the glass in our DFT code, once with HSE06 and twice with dielectric-dependent PBE0, 6 runs (110 atoms): 584 to 987 s each on 16 vCPUs (AMD EPYC, Intel Xeon).", "melt and quench of the film with PET-MAD, 16 runs (125 atoms): 1,835 to 2,173 s each on 4 vCPUs (AMD EPYC).", "relaxation of the sheet on the film with PET-MAD and D3, 16 runs (161 atoms): 470 to 1,150 s each on 4 vCPUs (AMD EPYC).", "r²SCAN+rVV10 relaxation of the stack in our DFT code, 16 runs (161 atoms): 101 to 200 s each on 16 vCPUs (AMD EPYC, Intel Xeon)."]}